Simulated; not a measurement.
{"material": "amorphous SiO₂/largely crystalline HfO₂ with an oxide layer of 75% W and 25% Mo", "family": "dipole layers between amorphous silica and largely crystalline hafnia", "design": {"dopant": "W", "codopant": "Mo", "share": 25}, "added_cations_1e14_per_cm2": {"Mo": 1.81, "W": 5.44}, "method": "Learned potentials made this structure. NEP89 quenched the two films, and PET-MAD relaxed them, and then, with every mass set to 25 u, melted the middle of the stack at 5000 K, held it at 3200 K for 4.5 ps, cooled it to 1400 K in 9 ps and then to 100 K, and relaxed it. r²SCAN at 500 eV (PAW, Γ point, dipole correction) then relaxed it for up to 12 steps, towards 0.12 eV/Å. Atoms tagged 0 stayed where the potentials put them, and those tagged 2 moved as one body. The undoped stacks' and crystalline oxides' values were calculated beforehand in the DFT code, with the same PAW files. A threshold shift is the vacuum step of a blank, which is the same stack with a layer of HfO₂, less this stack's.", "check_against_measurements": "This method missed its check: for six elements, differences between mean shifts were 0.32 V off, where 0.25 was allowed and predicting no change gives 0.44. That supports a large change's direction, and not its size. The other quantities are unchecked. No measured shift was compared for Mo. No measured shift was compared for W.", "limits": "There is no silicon channel, gate metal or fixed charge, and the layer was put at the interface by hand. The potentials have no explicit long-range electrostatics. PET-MAD's energies favour large dipoles more than r²SCAN's do, so it probably exaggerates differences between layers. The slab's free faces can set its gap. The melt's height is fixed by an assumed volume for each oxide, which the added thickness mostly repeats.", "note": "This is one small glass. Its step scatters from glass to glass by 0.6 to 1.2 V, depending on the layer, so only the mean of many is a prediction. A state's shares are as the DFT code divides it among the atoms, and another division would give other shares.", "zero_of_the_shifts": "The blank only adds HfO₂ to HfO₂, which should shift nothing, yet its vacuum step lies 0.26 ± 0.05 V from that of the stack with no layer, for an unknown cause. So the zero of these shifts is unsure by about that much, and those from the blank were mostly more negative than the measured ones. This layer's mean shift is negative from the blank and positive from the stack with no layer, so the calculation doesn't show which way it moves a threshold.", "threshold_shift_of_all_cells_V": {"mean": -0.197, "standard_error": 0.074, "cells": 125, "mean_from_the_stack_with_no_layer": 0.069}, "r2SCAN": {"vacuum_step_hafnia_less_silica_eV": -0.137, "slab_gap_eV": 1.877, "highest_filled_state_shares": {"O": 0.96, "Si": 0.0, "Hf": 0.04, "W": 0.0, "Mo": 0.0}, "lowest_empty_state_shares": {"O": 0.4, "Si": 0.01, "Hf": 0.01, "W": 0.57, "Mo": 0.0}, "threshold_shift_V": -0.597, "largest_force_left_eV_per_angstrom": 0.097, "dopants": {"Mo": {"effective_coordination_number": 3.82, "oxygen_bond_angstrom": 1.762, "share_of_its_oxygens_on_Si": 0.25, "share_of_its_oxygens_on_Hf": 0.5}, "W": {"effective_coordination_number": 4.3, "oxygen_bond_angstrom": 1.816, "share_of_its_oxygens_on_Si": 0.17, "share_of_its_oxygens_on_Hf": 0.5}}, "Si_O_Si_bridges": 44, "oxygens_on_one_Si": 8, "O_O_bonds": 0}, "structure_from_the_learned_potentials": {"cell_angstrom": [10.5, 10.5, 31.0], "elements": "O O Si O O O O O O O Si O O O Si Si O O Si Si O O Si Si O O Si O Si Si O Si Si Si Si Si O Si Si O Si O Si O O O O O Si O O O O O O Si O O O O O O O Si O O Si O O O O O O Hf Hf Hf O O O Hf O O O O O Hf O O O Hf Hf Hf O O O Hf O O O O O Hf O O O O O O O Hf O O O O Hf O Hf O O Hf Hf O O O Hf O O O O O Hf O Hf Hf Hf Hf O Hf O O O Hf O Hf O W O O O O O O O W O O W W O W O O O W O O O O O O O O O Mo Mo O", "tags": "10100010110100101111011010000011100011111111101011110000100000100001011122112221211122111112122221211212212122121111121221112222222111121112222111111111111111111111111111111111", "positions_angstrom": [[8.515, 9.019, 10.09], [10.096, 2.97, 6.199], [1.156, 9.633, 11.354], [10.276, 7.886, 8.322], [8.275, 9.634, 7.679], [0.673, 5.413, 7.441], [8.337, 4.893, 10.483], [6.567, 9.819, 5.534], [1.168, 6.403, 9.887], [1.721, 0.487, 12.054], [7.968, 6.648, 6.548], [9.463, 2.977, 16.772], [10.433, 0.871, 7.744], [6.603, 4.826, 8.54], [6.528, 7.297, 11.979], [10.237, 1.318, 6.189], [4.543, 10.314, 15.873], [0.386, 4.158, 10.9], [8.28, 1.995, 12.426], [1.671, 5.09, 10.644], [8.426, 7.992, 5.692], [3.501, 2.307, 11.27], [6.239, 4.468, 12.647], [3.906, 7.888, 8.098], [4.221, 10.276, 11.469], [9.047, 0.356, 5.565], [1.273, 0.52, 8.575], [5.052, 3.951, 6.719], [8.095, 9.594, 6.066], [8.754, 8.41, 8.631], [5.758, 4.515, 11.08], [3.922, 8.694, 11.195], [3.12, 2.729, 9.758], [2.573, 0.771, 6.035], [4.541, 2.48, 7.169], [5.128, 10.182, 6.199], [2.33, 8.504, 11.573], [3.275, 0.939, 12.079], [8.611, 9.442, 11.651], [7.617, 8.412, 12.408], [6.818, 5.281, 10.067], [4.98, 7.841, 12.102], [2.396, 6.367, 16.458], [2.759, 4.302, 9.754], [2.292, 5.5, 12.078], [2.347, 10.496, 7.47], [7.044, 3.046, 12.694], [4.578, 6.407, 7.949], [9.475, 3.781, 10.226], [5.206, 4.559, 13.931], [6.654, 6.858, 10.412], [9.06, 2.465, 11.082], [7.896, 7.128, 8.117], [5.435, 1.147, 6.881], [3.135, 2.264, 6.373], [9.962, 4.317, 7.161], [8.054, 0.417, 12.086], [4.354, 2.448, 8.776], [2.32, 7.533, 7.859], [6.473, 6.124, 6.191], [8.878, 5.3, 6.438], [1.109, 0.936, 5.354], [4.119, 8.402, 9.62], [0.96, 6.769, 8.335], [9.624, 3.639, 8.608], [4.681, 8.892, 7.084], [5.628, 5.337, 7.342], [1.831, 1.878, 9.268], [3.78, 10.468, 5.275], [10.205, 9.282, 11.982], [1.024, 0.725, 18.418], [1.012, 9.946, 9.754], [5.76, 5.69, 23.714], [7.014, 2.188, 25.296], [5.805, 0.492, 20.965], [2.408, 2.484, 21.949], [8.483, 5.692, 23.901], [5.76, 2.189, 23.714], [5.722, 0.439, 25.67], [10.243, 4.606, 18.006], [5.721, 7.445, 25.67], [1.74, 6.992, 21.578], [8.744, 0.444, 19.749], [2.846, 2.233, 19.963], [0.468, 3.941, 25.662], [9.599, 7.44, 24.189], [6.318, 6.199, 16.05], [9.99, 2.902, 19.393], [7.492, 1.578, 17.564], [1.658, 7.641, 19.266], [4.846, 8.05, 20.098], [7.017, 9.187, 25.296], [1.678, 3.433, 17.833], [3.235, 2.191, 23.91], [5.763, 9.186, 23.712], [9.597, 3.94, 24.188], [0.468, 0.44, 25.663], [5.297, 9.946, 19.168], [8.484, 9.19, 23.902], [3.998, 3.762, 22.17], [7.736, 3.892, 19.877], [4.347, 7.443, 24.2], [9.418, 7.376, 21.995], [8.164, 7.439, 25.719], [2.909, 3.941, 25.722], [4.445, 7.363, 21.957], [5.721, 3.943, 25.671], [2.996, 9.001, 20.147], [8.162, 3.94, 25.714], [1.759, 9.189, 25.295], [9.574, 3.957, 22.04], [0.467, 7.44, 25.663], [1.837, 3.856, 14.39], [6.787, 9.179, 21.066], [9.506, 1.345, 18.21], [1.522, 0.723, 21.734], [1.864, 9.356, 21.822], [0.51, 5.684, 23.706], [1.678, 4.331, 21.477], [1.761, 5.688, 25.294], [7.016, 5.69, 25.295], [0.986, 5.651, 16.854], [3.431, 6.543, 19.672], [4.176, 0.501, 22.048], [9.598, 0.441, 24.19], [3.232, 9.193, 23.91], [2.908, 0.441, 25.725], [3.233, 5.692, 23.908], [0.507, 2.188, 23.708], [8.164, 0.439, 25.717], [4.348, 0.441, 24.201], [9.399, 0.368, 22.107], [5.931, 0.18, 17.381], [8.866, 9.186, 21.054], [3.401, 5.619, 21.49], [4.349, 3.943, 24.198], [6.903, 5.961, 12.844], [8.94, 2.175, 21.223], [0.307, 5.938, 19.515], [0.509, 9.186, 23.708], [8.48, 2.19, 23.901], [1.761, 2.19, 25.294], [2.907, 7.441, 25.723], [0.082, 5.714, 21.563], [9.481, 0.291, 16.345], [10.137, 9.06, 16.243], [0.418, 8.957, 20.487], [6.152, 7.041, 18.799], [2.236, 6.7, 14.852], [0.649, 8.923, 14.877], [8.55, 5.758, 17.756], [7.14, 3.65, 15.476], [7.104, 1.825, 21.522], [8.085, 2.17, 15.616], [6.857, 8.981, 17.131], [8.838, 7.821, 16.163], [5.388, 4.753, 15.816], [3.666, 1.33, 15.444], [3.738, 5.354, 16.316], [7.638, 7.389, 17.82], [5.497, 2.09, 19.572], [3.955, 1.392, 17.628], [6.854, 0.931, 15.345], [6.069, 3.764, 19.381], [5.783, 4.176, 17.632], [0.47, 8.654, 17.76], [2.009, 1.368, 15.986], [5.176, 4.908, 20.36], [10.3, 5.548, 13.666], [4.576, 2.842, 15.683], [3.674, 1.224, 13.616], [8.965, 2.055, 13.945], [8.57, 8.147, 19.096], [1.479, 5.39, 13.762], [2.345, 1.899, 18.309], [2.707, 7.543, 17.464]]}, "structure_after_r2SCAN": {"cell_angstrom": [10.5, 10.5, 31.0], "elements": "O O Si O O O O O O O Si O O O Si Si O O Si Si O O Si Si O O Si O Si Si O Si Si Si Si Si O Si Si O Si O Si O O O O O Si O O O O O O Si O O O O O O O Si O O Si O O O O O O Hf Hf Hf O O O Hf O O O O O Hf O O O Hf Hf Hf O O O Hf O O O O O Hf O O O O O O O Hf O O O O Hf O Hf O O Hf Hf O O O Hf O O O O O Hf O Hf Hf Hf Hf O Hf O O O Hf O Hf O W O O O O O O O W O O W W O W O O O W O O O O O O O O O Mo Mo O", "tags": "10100010110100101111011010000011100011111111101011110000100000100001011122112221211122111112122221211212212122121111121221112222222111121112222111111111111111111111111111111111", "positions_angstrom": [[8.499, 8.975, 10.093], [10.096, 2.97, 6.199], [1.161, 9.615, 11.354], [10.276, 7.886, 8.322], [8.275, 9.634, 7.679], [0.673, 5.413, 7.441], [8.338, 4.79, 10.511], [6.567, 9.819, 5.534], [1.171, 6.393, 9.882], [1.732, 0.46, 12.069], [7.968, 6.648, 6.548], [9.739, 2.459, 16.793], [10.433, 0.871, 7.744], [6.603, 4.826, 8.54], [6.506, 7.233, 11.999], [10.237, 1.318, 6.189], [4.827, 9.833, 15.779], [0.404, 4.148, 10.896], [8.418, 1.886, 12.415], [1.684, 5.081, 10.633], [8.426, 7.992, 5.692], [3.496, 2.289, 11.296], [6.334, 4.343, 12.671], [3.906, 7.888, 8.098], [4.202, 10.267, 11.35], [9.047, 0.356, 5.565], [1.273, 0.52, 8.575], [5.052, 3.951, 6.719], [8.095, 9.594, 6.066], [8.754, 8.41, 8.631], [5.809, 4.367, 11.112], [3.921, 8.674, 11.178], [3.127, 2.712, 9.776], [2.573, 0.771, 6.035], [4.541, 2.48, 7.169], [5.128, 10.182, 6.199], [2.333, 8.484, 11.559], [3.293, 0.893, 12.075], [8.612, 9.371, 11.655], [7.637, 8.319, 12.406], [6.821, 5.186, 10.092], [4.981, 7.84, 12.095], [2.607, 5.762, 16.474], [2.768, 4.287, 9.742], [2.321, 5.462, 12.061], [2.347, 10.496, 7.47], [7.269, 3.006, 12.704], [4.578, 6.407, 7.949], [9.506, 3.716, 10.231], [5.375, 4.222, 13.989], [6.635, 6.755, 10.445], [9.187, 2.356, 11.059], [7.896, 7.128, 8.117], [5.435, 1.147, 6.881], [3.135, 2.264, 6.373], [9.962, 4.317, 7.161], [8.047, 0.346, 12.045], [4.354, 2.448, 8.776], [2.32, 7.533, 7.859], [6.473, 6.124, 6.191], [8.878, 5.3, 6.438], [1.109, 0.936, 5.354], [4.132, 8.366, 9.613], [0.96, 6.769, 8.335], [9.624, 3.639, 8.608], [4.681, 8.892, 7.084], [5.628, 5.337, 7.342], [1.837, 1.871, 9.271], [3.78, 10.468, 5.275], [10.211, 9.246, 11.98], [1.343, 0.208, 18.417], [1.011, 9.945, 9.754], [6.158, 5.152, 23.732], [7.413, 1.65, 25.313], [6.202, 0.016, 20.945], [2.807, 1.948, 21.974], [8.881, 5.154, 23.918], [6.158, 1.651, 23.731], [6.121, -0.099, 25.688], [10.512, 4.066, 18.058], [6.119, 6.907, 25.688], [2.104, 6.458, 21.58], [9.082, -0.118, 19.753], [3.182, 1.649, 19.977], [0.866, 3.403, 25.68], [9.997, 6.902, 24.206], [6.535, 5.749, 16.09], [10.336, 2.323, 19.414], [7.787, 1.051, 17.55], [2.008, 7.11, 19.329], [5.226, 7.566, 20.156], [7.415, 8.649, 25.313], [2.007, 2.932, 17.902], [3.633, 1.653, 23.927], [6.161, 8.647, 23.73], [9.995, 3.402, 24.205], [0.867, -0.098, 25.68], [5.659, 9.483, 19.155], [8.883, 8.651, 23.919], [4.395, 3.222, 22.174], [8.133, 3.416, 19.77], [4.745, 6.905, 24.218], [9.791, 6.827, 22.006], [8.562, 6.9, 25.736], [3.307, 3.402, 25.74], [4.802, 6.862, 22.0], [6.119, 3.405, 25.688], [3.362, 8.479, 20.164], [8.56, 3.402, 25.732], [2.158, 8.651, 25.313], [9.954, 3.417, 22.049], [0.865, 6.902, 25.68], [1.901, 3.426, 14.1], [7.124, 8.66, 21.068], [9.817, 0.788, 18.221], [1.922, 0.178, 21.806], [2.257, 8.812, 21.87], [0.909, 5.146, 23.724], [2.074, 3.795, 21.49], [2.159, 5.15, 25.312], [7.414, 5.152, 25.313], [1.19, 5.034, 16.785], [3.821, 6.03, 19.713], [4.598, -0.02, 22.049], [9.996, -0.097, 24.207], [3.63, 8.655, 23.927], [3.306, -0.097, 25.742], [3.631, 5.154, 23.926], [0.906, 1.65, 23.725], [8.562, -0.099, 25.735], [4.747, -0.097, 24.219], [9.771, -0.193, 22.116], [6.229, -0.346, 17.328], [9.232, 8.627, 21.078], [3.8, 5.095, 21.519], [4.747, 3.405, 24.216], [6.831, 5.897, 12.882], [9.36, 1.617, 21.256], [0.652, 5.392, 19.524], [0.908, 8.648, 23.725], [8.879, 1.651, 23.919], [2.16, 1.652, 25.312], [3.305, 6.902, 25.741], [0.466, 5.164, 21.588], [9.804, -0.23, 16.354], [10.481, 8.549, 16.268], [0.784, 8.437, 20.536], [6.493, 6.567, 18.816], [2.485, 6.182, 14.896], [1.002, 8.437, 14.901], [8.845, 5.249, 17.759], [7.376, 3.197, 15.536], [7.512, 1.35, 21.494], [8.354, 1.736, 15.626], [7.177, 8.478, 17.104], [9.181, 7.307, 16.179], [5.631, 4.286, 15.877], [3.947, 0.87, 15.431], [3.942, 4.765, 16.346], [7.969, 6.891, 17.82], [5.824, 1.663, 19.641], [4.29, 0.883, 17.607], [7.169, 0.471, 15.302], [6.434, 3.316, 19.414], [6.031, 3.71, 17.676], [0.803, 8.169, 17.796], [2.305, 0.922, 16.027], [5.627, 4.472, 20.458], [10.403, 5.252, 13.752], [4.894, 2.35, 15.678], [3.805, 0.967, 13.599], [9.151, 1.803, 13.906], [8.913, 7.631, 19.099], [1.579, 5.049, 13.737], [2.668, 1.378, 18.32], [2.934, 6.902, 17.507]]}, "run_times": ["melt and quench of 2 cells with the learned potential PET-MAD, 64 runs (176 atoms): 2,081 to 5,469 s each on 4 vCPUs (AMD EPYC, Intel Xeon).", "r²SCAN relaxation, 127 runs (176 atoms): 154 to 815 s each on 16 vCPUs (AMD EPYC, Intel Xeon).", "HSE06 single point, 4 runs (176 atoms): 682 to 804 s each on 16 vCPUs (AMD EPYC, Intel Xeon)."]}